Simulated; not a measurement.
{"formula": "Fe3Ni2", "space_group": "P4/mmm", "property": "magnetic moments under pressure", "method": {"name": "r²SCAN, from cells of slightly less and more volume with the shape and atoms relaxed, at 0 K", "program": "dft", "known_error": "In our tests of r²SCAN on three strongly magnetic metals, the net moment's fall with pressure was within 12% of the measured one in two of them, but three times too small in YFe₂, and in 29 crystals whose d ln m/d ln V was 1 or more, another meta-GGA found no magnetic order in half, and typically differed by a factor of two in the rest."}, "notes": ["The remaining notes are on the crystal's structure and ground state.", "r²SCAN puts the magnetic metals Cr, Fe and Co too low in energy beside many of their compounds, so one that has been made can seem unstable, most of all where that element is among its competing phases.", "r²SCAN can give a metal moments that are too large, or that the real one lacks, and can choose the wrong order."], "caution": "Some of these results are doubtful; see the notes after them.", "structure": {"cell": {"a": 2.504, "c": 18.058}, "sites": [["Fe", "1a", 0, 0, 0], ["Fe", "1d", 0.5, 0.5, 0.5], ["Fe", "2g", 0, 0, 0.1965], ["Fe", "2g", 0, 0, 0.3924], ["Ni", "2h", 0.5, 0.5, 0.0981], ["Ni", "2h", 0.5, 0.5, 0.2947]], "relaxed_in": "r²SCAN", "starting_structure": "a calculated one from the Materials Project"}, "values": {"log_moment_slope_with_log_volume": 0.57, "hydrostatic_bulk_modulus_GPa": 187}, "measured": ["Measured on Fe0.60Ni0.40 (alloy, Fm-3m): bulk modulus 129 GPa (paramagnetic-state modulus)."], "ground_state": {"method": "r²SCAN", "program": "dft", "energy_above_hull_meV_per_atom": 18, "magnetic_order": "ferromagnetic"}, "notes_on_the_results": {"notes": ["With 2% less and more volume (steps of 0.02 in ln V), and the shape and atoms relaxed, in the same magnetic order, the pressure changes by +3.97 and −3.50 GPa, which is a bulk modulus of 187 GPa. Each 1% of volume changes a by 0.38% and c by 0.24%.", "The integral of the spin density's size, which is 2.22 μB per atom, changes by −1.06% when squeezed and by +1.20% when stretched, so d ln m/d ln V is 0.57. The net moment changes by −0.086 and +0.108 μB per formula unit.", "Its elastic constants didn't settle whether the structure is mechanically stable, and these results are for it with its symmetry kept."]}, "run_times": {"this_property": ["r²SCAN relaxation in a fixed cell, 7 runs (10 atoms, 784 k-points, spin-polarised): from 17 s (1 step) to 34 s (3 steps) on 16 vCPUs (AMD EPYC), summing to 2.9 min."]}}